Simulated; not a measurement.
{"formula": "Ba3Cr2WO9", "space_group": "P6_3/mmc", "property": "lattice thermal conductivity", "of": {"temperature_K": 300}, "method": {"name": "the phonons' Boltzmann equation with three-phonon, four-phonon and isotope scattering but none by spins, and wave-like tunnelling between branches, on forces from r²SCAN+U", "program": "The DFT code, phono3py 4.13 and FourPhonon 1.3, with our own scripts for the force constants", "known_error": "In our test of r²SCAN near 300 K on 44 crystals that are bonded in three dimensions, it lay typically 13% above single crystals' measured values and 50% above polycrystals', and one in ten was off by a factor of 2. None of those was a metal or a magnet, or held hydrogen."}, "notes": ["The crystal is taken as perfectly ordered, and any mixing of its elements on one kind of site, as in a solid solution, would usually lower the conductivity, and greatly if their masses differ widely.", "The conductivity is a mean over directions, for the perfect lattice as it is at 0 K, whether or not that survives to this temperature.", "The force constants were fitted to the forces in 22 randomly displaced supercells, with Born charges found by perturbation theory with PBEsol+U, on the crystal as relaxed in that, with a U of 2.8 eV on Cr and 6.2 eV on W.", "The strongest bonds set the cubic forces' share, which says little of a loosely held atom.", "The carriers' medians are weighted by the heat that each mode carries, and that of the free path needn't be the product of the other two. These medians follow whichever modes still carry the heat, so more scattering can raise them.", "Branches are counted from the lowest at each wavevector.", "The phonons' mesh has 147 wavevectors, and a listed mode's share of the heat is that of all its equivalent wavevectors together. The modes nearest Γ also stand for the longer waves that the mesh misses, so their shares, and those of the lowest frequencies, depend on the mesh.", "Tunnelling between branches is in the conductivity, and is left out of the shares of the heat and of the medians.", "An element's sites are numbered in the order in which the structure lists them.", "The heat capacity and the diffusivity too are the vibrations' alone.", "Wavevectors q are in the reciprocal axes of the conventional cell.", "The values leave out spin–orbit coupling.", "The remaining notes are on the crystal's structure and ground state.", "In our tests on oxides, the gap in r²SCAN with a U missed measured ones by 0.5 eV on average, and was about as often too wide as too narrow.", "r²SCAN+U can choose the wrong magnetic order, or give one to a crystal that really has none."], "structure": {"cell": {"a": 5.711, "c": 14.037}, "sites": [["Ba", "2b", 0, 0, 0.25], ["Ba", "4f", "1/3", "2/3", 0.1019], ["Cr", "4f", "1/3", "2/3", 0.66], ["W", "2a", 0, 0, 0], ["O", "6h", 0.5162, 0.0324, 0.25], ["O", "12k", 0.1603, 0.3206, 0.5782]], "relaxed_in": "r²SCAN+U (U = 1 eV on Cr and 3 eV on W)", "starting_structure": "a calculated one from the Materials Project"}, "values": {"conductivity_W_per_m_K": 6.5, "conductivity_by_axis_W_per_m_K": {"a": 6.2, "b": 6.2, "c": 7.1}, "isotopically_pure_conductivity_W_per_m_K": 6.6, "conductivity_in_100_nm_grains_W_per_m_K": 4.0, "conductivity_by_axis_within_one_100_nm_grain_W_per_m_K": {"a": 3.9, "b": 3.9, "c": 4.2}, "frequency_below_which_heat_is_carried_in_100_nm_grains_cm-1": {"50%": 71, "90%": 315}, "percent_of_heat_by_the_lowest_three_branches_in_100_nm_grains": 43, "lattice_thermal_diffusivity_mm2_per_s": 2.6, "isochoric_heat_capacity_MJ_per_m3_K": 2.48, "heat_carriers": {"median_free_path_nm": 66, "median_speed_km_per_s": 3.1, "median_lifetime_ps": 17, "percent_of_heat_capacity_that_carries_half_the_heat": 0.57}, "frequency_below_which_heat_is_carried_cm-1": {"50%": 59, "90%": 227}, "percent_of_heat_by_frequency_cm-1": {"0 to 50": 35, "50 to 100": 42, "100 to 150": 8, "150 to 200": 4, "200 to 250": 3, "250 to 300": 2, "300 to 350": 2, "over 350": 5}, "percent_of_heat_by_branch": {"1": 17, "2": 21, "3": 21, "4": 4, "5": 10, "6": 1, "7 to 90": 26}, "modes_that_carry_the_most_heat": [{"branch": 5, "at": "q = (1/7, 0, 1/3)", "equivalent_wavevectors": 12, "frequency_cm-1": 71, "speed_km_per_s": 5.0, "lifetime_ps": 17, "percent_of_heat": 9.4}, {"branch": 3, "at": "q = (1/7, 0, 0)", "equivalent_wavevectors": 6, "frequency_cm-1": 56, "speed_km_per_s": 5.5, "lifetime_ps": 23, "percent_of_heat": 9.3}, {"branch": 3, "at": "q = (0, 0, 1/3)", "equivalent_wavevectors": 2, "frequency_cm-1": 49, "speed_km_per_s": 5.8, "lifetime_ps": 58, "percent_of_heat": 7.9}, {"branch": 2, "at": "q = (1/7, 0, 1/3)", "equivalent_wavevectors": 12, "frequency_cm-1": 44, "speed_km_per_s": 3.1, "lifetime_ps": 33, "percent_of_heat": 7.0}, {"branch": 2, "at": "q = (1/7, 0, 0)", "equivalent_wavevectors": 6, "frequency_cm-1": 33, "speed_km_per_s": 3.3, "lifetime_ps": 43, "percent_of_heat": 6.1}, {"branch": 1, "at": "q = (1/7, 0, 1/3)", "equivalent_wavevectors": 12, "frequency_cm-1": 41, "speed_km_per_s": 3.1, "lifetime_ps": 24, "percent_of_heat": 5.0}, {"branch": 1, "at": "q = (1/7, 0, 0)", "equivalent_wavevectors": 6, "frequency_cm-1": 32, "speed_km_per_s": 3.2, "lifetime_ps": 36, "percent_of_heat": 4.8}, {"branch": 2, "at": "q = (1/7, 1/7, 1/3)", "equivalent_wavevectors": 12, "frequency_cm-1": 60, "speed_km_per_s": 2.7, "lifetime_ps": 15, "percent_of_heat": 1.9}], "heat_capacity_weighted_anharmonic_linewidth_percent_of_frequency": 1.2, "cubic_forces_at_classical_thermal_displacements_percent_of_harmonic": 16, "four_phonon_percent_of_heat_carrying_phonons_scattering": 5, "tunnelling_percent_of_conductivity": 5}, "ground_state": {"method": "r²SCAN+U", "program": "dft", "energy_above_hull_meV_per_atom": 0, "magnetic_order": "antiferromagnetic"}, "notes_on_the_results": {"notes": ["The forces are those of the antiferromagnetic state that was calculated, at 0 K. Its spins then have less symmetry than the crystal, so the fit averages the force constants over their domains, and misses the harmonic forces by 0.6%. Heat that the spins carry is left out, and so is their scattering of phonons. That scattering would lower the lattice's part, above all where the spins are disordered. In our test at 300 K, MnF₂, MnO and MnTe, and NiO and Fe₂O₃ with a U, came out at 0.7 to 1.4 times their measured conductivities, but Cr₂O₃ at 3.4 times.", "The conductivity would be 5% higher without four-phonon scattering, and unchanged in the relaxation-time approximation.", "Our own correction for the longest sound waves, which phono3py's mesh samples poorly, gives 20% of the conductivity.", "The grains' walls are taken to scatter every phonon. The conductivity in grains includes 0.34 W/(m K) of tunnelling, which was calculated again with the walls' scattering added to the modes' widths. The values by axis within one grain include tunnelling.", "Tunnelling isn't calculated again for the mean values without four-phonon scattering and with one isotope of each element, but is held at 0.34 W/(m K).", "By the fitted force constants, the lowest optical mode at Γ is 67 cm⁻¹, moving the atoms mostly perpendicular to c, with 45% of its kinetic energy on Ba (45% on Ba2), 34% on W and 15% on O (14% on O2); and the lowest mode of the waves that double the cell, at A, is 39 cm⁻¹, moving the atoms mostly perpendicular to c, with 52% of its kinetic energy on Ba (35% on Ba2 and 17% on Ba1), 22% on W, 15% on O (11% on O2) and 10% on Cr. Under 40 cm⁻¹ the fit can be off by tens of cm⁻¹, and can hide a weak instability. A mode can be low because its atoms are heavy, so these shares needn't show which atom is held most loosely.", "A separate calculation of its harmonic spectrum, by frozen waves, found no imaginary mode at its own wavevectors."]}, "run_times": {"this_property": ["Drawing of randomly displaced supercells: 3 s on 4 vCPUs (AMD EPYC).", "r²SCAN+U single point, 26 runs (spin-polarised): from 46 s (240 atoms, 1 k-point) to 3.4 min (180 atoms, 2×2×2 k-mesh) on 16 vCPUs (AMD EPYC), summing to 46 min.", "PBEsol+U single point (60 atoms, 12 k-points, spin-polarised): 41 s on 4 vCPUs (AMD EPYC).", "PBEsol+U single point (60 atoms, 60 k-points, spin-polarised): 43 s on 16 vCPUs (AMD EPYC).", "PBEsol+U relaxation (60 atoms, 12 k-points, spin-polarised, 7 steps): 38 s on 16 vCPUs (AMD EPYC).", "PBEsol+U single point with band energies, 3 runs (60 atoms, 60 k-points, spin-polarised): from 42 s (bands at 10 k-points) to 94 s (bands at 50 k-points) on 16 vCPUs (AMD EPYC), summing to 3.5 min.", "PBEsol+U DFPT permittivity and Born charges with their ground state (60 atoms, 24 k-points, further k-points of its own for the field's response, spin-polarised): 2.6 min on 16 vCPUs (AMD EPYC).", "phono3py and FourPhonon, phonon Boltzmann transport with three-phonon scattering and randomly sampled four-phonon processes, after a fit of force constants to given forces (30 atoms, 147 three-phonon q-points): 2.8 min on 16 vCPUs (AMD EPYC).", "Together these used 15 vCPU-hours."]}}